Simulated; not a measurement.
{"material": "A monolayer of NbOClBr (Cl and Br on alternate bridges, with the metals paired across Cl), of NbOI₂'s type", "series": ["Monolayers of NbOI₂'s type, with X, Cl and Br (Cl and Br on alternate bridges, with the metals paired across Cl): the element X changes", "Monolayers of NbOI₂'s type, with Nb, Cl and X (Cl and X on alternate bridges, with the metals paired across Cl): the element X changes"], "method": "Plane-wave PAW DFT in VASP, with static nuclei and a dipole correction, for a free-standing layer. It's relaxed in r²SCAN+rVV10 at 700 eV and 8×6 k-points, and everything is relaxed again in each of r²SCAN, PBEsol and LDA. The polar form's lattice is relaxed. HSE06 gives single points on the r²SCAN+rVV10 structures, at 450 eV and 6×4 k-points. Levels are generalised Kohn–Sham ones, on the mesh and the lines of symmetry, or for HSE06 on its mesh and at the main method's edges and valleys. Spin–orbit coupling is left out unless it's named, and starts with spin were tried in r²SCAN+rVV10. The layer's type of structure is assumed, and it may never have been made in that form. The polar form is tested by shaking it and relaxing it again without symmetry, in one cell. A reversal is the same in every cell, on the polar form's lattice. Its path is a climbing-image elastic band without symmetry, by way of the lowest of several forms that lie midway between the polarities. Any other of those that lies under that band's top gets a band too, and the lowest top, to within 1%, is the barrier. It's tested for a lower way beside it, by its curvatures or, if it's a midway form, by a shake. HSE06's barrier is only the highest of its energies at the summits and wells of r²SCAN+rVV10's path, and not its own saddle's. Real layers switch by nuclei and moving walls, so the barrier gives no coercive field or Curie temperature. The FFT grids are set by hand, so that compared runs share them, and VASP warns wherever one is under its accurate size.", "definitions": "The layer has metal–oxygen chains along x, which halogens bridge along y, in a rectangular cell of 8 atoms. Its polar shift is the metals' along x, from midway between their oxygens. The pairing is the difference between the long and short metal–metal distances along y. The polarisation is the dipole per area, from Berry phases on the straight way from no shift, and the effective charge is a metal's share of that dipole over the shift. The barrier is the top of the path over the polar form, with that form's lattice held.", "known_errors": ["Against measurements, r²SCAN+rVV10's mean absolute error, as a share of their mean, is 0.4% for lattice constants (16 values; 8% in changes between like cases, with 15 of 16 the right way; mark met); 21% for polar displacements in the types of NbOI₂ and CuInP₂S₆ (8 values, mostly too low; 33% in changes between like cases, with 5 of 5 the right way; mark missed); 5% for the metals' pairing in NbOI₂'s type (3 values, mostly too high; 16% in changes between like cases, with 3 of 3 the right way; mark met); and it's right on whether one cell is polar, antipolar or centred for 17 of 17 compounds (mark met). The marks are our own, and were set beforehand. Nearly all those measurements are of bulk crystals, and some at room temperature. They don't include the lattices of SnS, SnSe, GeS or GeSe, on which the methods differ far more.", "Polarisations and barriers weren't checked against measurements. In an early sample of these monolayers, r²SCAN+rVV10's barriers differ from the RPA's by 4.6% (4 cases, mostly above, and 8% at worst). A barrier depends steeply on the lattice. Repeats with other shakes and four times the search found no lower form, and moved the relaxed barriers by up to 0.2 meV a cell in SnS, GeSe and In₂Se₃, and 2.5 meV (0.9%) in CuInP₂S₆.", "In an early sample, Quantum ESPRESSO differs from VASP by 0.1% (2 cases, mostly below, and 0.8% at worst) in the polarisation, and 3.0% (2 cases, and 47% at worst) in the barrier. Each such percentage is the sum of the differences' sizes over the sum of the values'. A later case can differ by more than the sample's worst.", "Band edges and gaps weren't checked against measurements. These methods' gaps, HSE06's included, are usually under a free layer's quasiparticle gap."], "verdict": {"r²SCAN+rVV10": "The polar form is a local minimum.", "r²SCAN": "The polar form is a local minimum.", "PBEsol": "The polar form is a local minimum.", "LDA": "The polar form is a local minimum.", "methods_agree_on_whether_it_has_a_stable_polar_form": "yes"}, "form_relaxed_from_a_polar_start": {"r²SCAN+rVV10": {"lattice_A": [3.867, 6.873], "thickness_A": 3.91, "polar_shift_A": 0.115, "pairing_A": 1.015}, "r²SCAN": {"lattice_A": [3.883, 6.907], "thickness_A": 3.9, "polar_shift_A": 0.13, "pairing_A": 1.03}, "PBEsol": {"lattice_A": [3.865, 6.842], "thickness_A": 3.87, "polar_shift_A": 0.107, "pairing_A": 0.989}, "LDA": {"lattice_A": [3.816, 6.78], "thickness_A": 3.85, "polar_shift_A": 0.039, "pairing_A": 0.968}, "r²SCAN+rVV10_bonds_A": ["Nb: 1 O at 1.82, 1 O at 2.05, 2 Cl at 2.45, 2 Br at 2.68"], "polarisation_pC_per_m": {"r²SCAN+rVV10": 136.0, "r²SCAN": 150.0, "PBEsol": 132.0, "LDA": 52.0, "HSE06": 133.0}, "effective_charge_e": {"r²SCAN+rVV10": 9.8, "r²SCAN": 9.6, "PBEsol": 10.2, "LDA": 10.8, "HSE06": 9.6}, "gap_eV": {"r²SCAN+rVV10": 1.097, "r²SCAN": 1.12, "PBEsol": 0.782, "PBEsol with spin–orbit coupling": 0.779, "LDA": 0.655, "HSE06": 1.842}, "valence_and_conduction_edges_against_the_vacuum_above_eV": {"r²SCAN+rVV10": [-6.23, -5.133], "r²SCAN": [-6.211, -5.091], "PBEsol": [-5.884, -5.102], "PBEsol with spin–orbit coupling": [-5.879, -5.1], "LDA": [-6.076, -5.421], "HSE06": [-6.697, -4.856]}, "their_places": {"r²SCAN+rVV10": ["0.25 of the way from X to S", "Y"], "PBEsol with spin–orbit coupling": ["0.67 of the way from X to S", "Y"], "HSE06": ["0.25 of the way from X to S", "Y"]}}, "other_forms'_energies_on_that_lattice_meV_per_cell": {"with no polar shift": {"r²SCAN+rVV10": 32.51, "r²SCAN": 51.46, "PBEsol": 25.43, "LDA": 0.47, "HSE06": 71.16}, "with the cell's two metals shifted opposite ways": {"r²SCAN+rVV10": 8.46, "r²SCAN": 10.1, "PBEsol": 7.49, "LDA": "relaxes to no shift"}, "antipolar, with alternate rows of cells reversed": {"r²SCAN+rVV10": 0.6, "r²SCAN": 0.8, "PBEsol": 1.0, "LDA": 0.1}}, "other_forms'_energies_on_their_own_lattices_meV_per_cell": {"with no polar shift": {"r²SCAN+rVV10": 15.83, "r²SCAN": 24.49, "PBEsol": 12.14, "LDA": 0.25}, "with the cell's two metals shifted opposite ways": {"r²SCAN+rVV10": 4.66, "r²SCAN": 5.6, "PBEsol": 4.4, "LDA": "relaxes to no shift"}, "with the metals paired across the other halogen, from a polar start": {"r²SCAN+rVV10": 12.61, "r²SCAN": 15.62, "PBEsol": 34.22, "LDA": 38.36}}, "reversal_with_the_lattice_held": {"barrier_meV_per_cell": {"r²SCAN+rVV10": 18.31, "r²SCAN": 27.95, "PBEsol": 14.64, "LDA": 0.51, "HSE06": 38.61}, "methods_agree_that_the_top_is_above_the_polar_form": "yes", "route": {"r²SCAN+rVV10": "By the form with the cell's two metals shifted opposite ways, with a top on each side of that.", "r²SCAN": "By the form with the cell's two metals shifted opposite ways, with a top on each side of that.", "PBEsol": "By the form with the cell's two metals shifted opposite ways, with a top on each side of that.", "LDA": "By the form with no polar shift, which is its top to within 0.5 meV."}, "r²SCAN+rVV10_path": {"note": "The second half is the first one's image.", "distance_over_all_atoms_A": [0.0, 0.04, 0.09, 0.14, 0.2, 0.25], "energy_meV_per_cell": [0.0, 2.2, 11.7, 18.3, 11.4, 8.5], "polar_shift_A": [0.11, 0.11, 0.08, 0.05, 0.01, 0.0], "bonds_at_the_top_A": ["Nb: 1 O at 1.82, 1 O at 2.05, 2 Cl at 2.44, 2 Br at 2.67", "Nb: 1 O at 1.93, 1 O at 1.94, 1 Cl at 2.44, 1 Cl at 2.45, 2 Br at 2.67"], "largest_force_left_at_the_top_eV_per_A": 0.006}}, "other_forms_in_larger_cells": {"search": "The learned potential PET-MAD relaxed 96 shaken starts in cells of 1×1, 2×1 and 1×2, on the polar form's lattice. r²SCAN+rVV10 then roughly relaxed its lowest other forms, which can lead back to one that is listed above.", "r²SCAN+rVV10": [{"cell": "1×2", "energy_over_the_polar_form_meV_per_cell": 4.0, "space_group_within_0.1_A": "Pm", "size_of_its_step_V": 0.0, "thickness_A": 3.91}, {"cell": "1×1", "energy_over_the_polar_form_meV_per_cell": 8.0, "space_group_within_0.1_A": "P2/m", "size_of_its_step_V": 0.0, "thickness_A": 3.91}]}, "r²SCAN+rVV10_structure_relaxed_from_a_polar_start": {"cell_A": [[3.8672, 0.0, 0.0], [0.0, 6.8726, 0.0], [0.0, 0.0, 18.0]], "fractional_positions": {"Nb": "0.0389 0.7869 0.5000; 0.0389 0.2131 0.5000", "O": "0.5092 0.7789 0.5000; 0.5092 0.2211 0.5000", "Cl": "0.0045 0.0000 0.6085; 0.0045 0.0000 0.3915", "Br": "0.9983 0.5000 0.6001; 0.9983 0.5000 0.3999"}}, "run_times": ["r²SCAN+rVV10 relaxation in VASP, 8 runs (8 to 16 atoms): 563 to 4,431 s each on 16 vCPUs (AMD EPYC).", "r²SCAN+rVV10 single point and bands in VASP (8 atoms): 809 s on 32 vCPUs (Intel Xeon).", "r²SCAN+rVV10 relaxation in VASP, 6 runs (8 to 16 atoms): 432 to 2,047 s each on 32 vCPUs (AMD EPYC, Intel Xeon).", "r²SCAN+rVV10 elastic band in VASP, 4 runs (8 atoms): 2,104 to 4,200 s each on 32 vCPUs (AMD EPYC).", "r²SCAN+rVV10 Berry phases in VASP (8 atoms): 1,359 s on 32 vCPUs (AMD EPYC).", "r²SCAN relaxation in VASP, 6 runs (8 to 16 atoms): 563 to 1,474 s each on 16 vCPUs (AMD EPYC, Intel Xeon).", "r²SCAN single point and bands in VASP (8 atoms): 405 s on 32 vCPUs (AMD EPYC).", "r²SCAN relaxation in VASP, 4 runs (8 atoms): 617 to 1,342 s each on 32 vCPUs (AMD EPYC).", "r²SCAN elastic band in VASP, 3 runs (8 atoms): 1,851 to 2,557 s each on 32 vCPUs (AMD EPYC).", "r²SCAN Berry phases in VASP (8 atoms): 1,212 s on 32 vCPUs (AMD EPYC).", "PBEsol relaxation in VASP, 10 runs (8 to 16 atoms): 207 to 1,106 s each on 16 vCPUs (AMD EPYC, Intel Xeon).", "PBEsol single point and bands in VASP (8 atoms): 338 s on 16 vCPUs (AMD EPYC).", "PBEsol single point and bands with spin–orbit coupling in VASP (8 atoms): 1,136 s on 32 vCPUs (AMD EPYC).", "PBEsol elastic band in VASP, 2 runs (8 atoms): 1,862 to 2,269 s each on 32 vCPUs (AMD EPYC, Intel Xeon).", "PBEsol Berry phases in VASP (8 atoms): 720 s on 32 vCPUs (AMD EPYC).", "LDA relaxation in VASP, 11 runs (8 to 16 atoms): 188 to 1,805 s each on 16 vCPUs (AMD EPYC, Intel Xeon).", "LDA single point and bands in VASP (8 atoms): 624 s on 16 vCPUs (AMD EPYC).", "LDA elastic band in VASP, 2 runs (8 atoms): 1,817 to 2,352 s each on 32 vCPUs (AMD EPYC).", "LDA Berry phases in VASP (8 atoms): 597 s on 32 vCPUs (AMD EPYC).", "HSE06 single point in VASP, 4 runs (8 atoms): 746 to 1,647 s each on 32 vCPUs (AMD EPYC, Intel Xeon).", "r²SCAN+rVV10 single points with spin in VASP (8 atoms): 1,089 s on 32 vCPUs (AMD EPYC).", "r²SCAN+rVV10 single points with spin in VASP (8 atoms): 828 s on 16 vCPUs (AMD EPYC).", "HSE06 Berry phases in VASP (8 atoms): 2,349 s on 16 vCPUs (Intel Xeon).", "a search for other forms with the learned potential PET-MAD (16 atoms): 104 s on 16 vCPUs (AMD EPYC).", "r²SCAN+rVV10 single points in VASP, 2 runs (8 to 16 atoms): 1,011 to 2,127 s each on 16 vCPUs (AMD EPYC)."]}